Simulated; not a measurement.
{"formula": "C10H10ClFN2OS", "space_group": "P-1", "property": "orbital make-up of the electronic states", "method": {"name": "r²SCAN+rVV10, with Löwdin's projections of the states", "program": "our DFT code", "known_error": "In our tests on 61 crystals, our DFT code and VASP agreed within 0.05 eV on a centre and 1 point on a share nine times in ten, but another choice of orbitals often changes a share by 10 to 60% of itself, and typically moves a centre by 0.1 eV, or by 0.3 for an early metal's d and 0.7 for a metal's p."}, "notes": ["Our DFT code projects the states on free atoms' orbitals, made orthogonal by Löwdin's method, and our own script averages over energy, so counts and shares are approximate.", "A shell's centre is the mean energy of the middle 80% of its filled states, over all its element's atoms, and its marks are the means around their 10% and 90% points. Its count includes its share of the bonds, so a formally empty shell has one too.", "Energies are from the valence-band top, and states are counted down to −12 eV. A shell may have gaps between its marks, so its centre is a mean and needn't be a level. Weight in a distant band can pull a mark far out, and the centre too.", "The shares of the highest filled and the lowest empty state are means over any states that are degenerate with them. Those within 0.3 eV can differ, since a flatter band nearby can outweigh that state.", "The rest of the states lies in shells that aren't named, such as most elements' outer s, or in no orbital, as between the atoms.", "The remaining notes are on the crystal's structure and ground state.", "In a crystal of molecules, the gap in r²SCAN+rVV10 was typically 35 to 45% narrower than by G₀W₀ in our tests."], "caution": "Some of these results are doubtful; see the notes after them.", "structure": {"cell": {"a": 5.237, "b": 8.733, "c": 11.843, "alpha": 99.83, "beta": 93.37, "gamma": 92.35}, "sites": [["C", "2i", 0.0011, 0.2674, 0.3692], ["C", "2i", 0.0599, 0.8342, 0.7327], ["C", "2i", 0.0973, 0.1692, 0.1777], ["C", "2i", 0.212, 0.3708, 0.3839], ["C", "2i", 0.2378, 0.8053, 0.2402], ["C", "2i", 0.3123, 0.2726, 0.1894], ["C", "2i", 0.3546, 0.645, 0.9342], ["C", "2i", 0.3664, 0.8054, 0.1297], ["C", "2i", 0.3663, 0.9131, 0.3423], ["C", "2i", 0.3696, 0.3735, 0.2938], ["H", "2i", 0.0517, 0.0908, 0.0968], ["H", "2i", 0.0405, 0.84, 0.2272], ["H", "2i", 0.1166, 0.6221, 0.0607], ["H", "2i", 0.2258, 0.9144, 0.7429], ["H", "2i", 0.221, 0.6862, 0.2574], ["H", "2i", 0.254, 0.448, 0.4652], ["H", "2i", 0.2469, 0.924, 0.4148], ["H", "2i", 0.4148, 0.0281, 0.3238], ["H", "2i", 0.4035, 0.1718, 0.0273], ["H", "2i", 0.4645, 0.5466, 0.6956], ["O", "2i", 0.4574, 0.1018, 0.881], ["N", "2i", 0.2623, 0.6937, 0.0414], ["N", "2i", 0.4569, 0.2625, 0.0927], ["S", "2i", 0.2241, 0.4807, 0.8546], ["Cl", "2i", 0.338, 0.1622, 0.6097], ["F", "2i", 0.1509, 0.7349, 0.5427]], "relaxed_in": "r²SCAN+rVV10", "starting_structure": "a measured one from the Crystallography Open Database"}, "values": {"filled_shells": {"C 2p": {"electrons_per_atom": 2.7, "centre_eV": -5.47, "lower_mark_eV": -9.9, "upper_mark_eV": -1.4}, "H 1s": {"electrons_per_atom": 0.6, "centre_eV": -6.37, "lower_mark_eV": -10.3, "upper_mark_eV": -3.3}, "O 2p": {"electrons_per_atom": 4.6, "centre_eV": -4.06, "lower_mark_eV": -7.7, "upper_mark_eV": -1.5}, "N 2p": {"electrons_per_atom": 3.6, "centre_eV": -6.43, "lower_mark_eV": -10.8, "upper_mark_eV": -1.4}, "S 3p": {"electrons_per_atom": 4.4, "centre_eV": -1.36, "lower_mark_eV": -5.0, "upper_mark_eV": -0.1}, "Cl 3p": {"electrons_per_atom": 5.2, "centre_eV": -2.68, "lower_mark_eV": -5.8, "upper_mark_eV": -1.6}, "F 2p": {"electrons_per_atom": 5.3, "centre_eV": -6.03, "lower_mark_eV": -9.1, "upper_mark_eV": -3.3}}, "shares_within_0.3_eV_of_the_valence_band_top_percent": {"S 3p": 47, "C 2p": 34, "N 2p": 13, "F 2p": 3, "Cl 3p": 1, "the rest": 2}, "shares_within_0.3_eV_of_the_conduction_band_bottom_percent": {"C 2p": 60, "S 3p": 14, "O 2p": 12, "N 2p": 7, "H 1s": 3, "F 2p": 1, "the rest": 4}, "shares_of_the_highest_filled_state_percent": {"S 3p": 50, "C 2p": 31, "N 2p": 12, "F 2p": 3, "Cl 3p": 1, "the rest": 2}, "shares_of_the_lowest_empty_state_percent": {"C 2p": 59, "S 3p": 15, "O 2p": 12, "N 2p": 6, "H 1s": 2, "F 2p": 1, "the rest": 4}}, "ground_state": {"method": "r²SCAN+rVV10", "program": "our DFT code", "energy_above_hull_meV_per_atom": 263, "magnetic_order": "none"}, "notes_on_the_results": {"notes": ["What a shell has below the lowest energy that is counted, as in the 2s bands of N, O and F, is left out, so its count can be short. That limit may run through a band here, so the marks and centres of H 1s and N 2p may depend on it.", "The remaining notes are on the crystal's structure and ground state.", "Its volume ends 7% smaller than in the measured structure from which it began. The calculation leaves out thermal and zero-point expansion."]}, "run_times": {"this_property": ["Our DFT code, r²SCAN+rVV10 single point with density of states (52 atoms, 45 k-points, 385-point k-mesh for the density of states): 2.6 min on 16 vCPUs (Intel Xeon)."]}}